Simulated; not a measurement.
{"formula": "Cd2SeS", "space_group": "P3m1", "property": "point defect", "of": {"defect": "interstitial S"}, "method": {"name": "r²SCAN+rVV10 supercell at one k-point, searched from several starting structures in PBEsol, corrected for its size, and set against HSE06's band edges", "program": "VASP 6.6.1, with our DFT code for the band edges and the permittivity, and pydefect 0.10.1 for the correction", "known_error": "This sort of defect wasn't checked systematically, but donors' levels deeper than 0.1 eV were 0.4 eV from measured ones on average, and anion vacancies' 0.6 eV; formation energies were 0.5 eV off for Schottky and Frenkel pairs, nearly all in halides, and a like calculation of neutral oxygen vacancies was 0.8 eV off."}, "notes": ["Charges from +2 to −2 were calculated, in a supercell of 48 atoms whose images lie 10.9 Å apart. There, at one mean-value k-point, away from Γ, VASP relaxed 17 defect structures with PBEsol, and then, with r²SCAN+rVV10, the best at each charge that the defect held. A relaxation stops, often at its first step in the second functional, once it is predicted to gain under 4 meV more in the first or 8 meV in the second, and that gain is counted. One that runs out of steps may have up to 50 meV left. The size correction (after Kumagai and Oba) uses a static permittivity of 9.1 to 9.6 by axis.", "The remaining notes are on the crystal's structure and ground state.", "The gap in r²SCAN+rVV10 is typically 20 to 30% too narrow, by our tests."], "caution": "Some of these results are doubtful; see the notes after them.", "values": {"host_band_gap_eV": 1.73, "stable_charges": [1, 0], "transition_levels": [{"charges": "+1/0", "above_valence_band_eV": 0.26, "below_conduction_band_eV": 1.47}], "formation_energy_with_fermi_level_at_valence_band_top_eV": {"+2": 1.33, "+1": 1.13, "0": 1.4, "-2": 4.97}, "formation_energy_with_fermi_level_in_mid_gap_eV": 1.4, "growth_for_these_energies": {"favours_the_defect": "most", "chemical_potentials_from_elements_at_0_K_eV": {"S": -0.12}, "in_equilibrium_with": ["the phases into which the crystal would decompose, in its place", "elemental Se", "solid CdS from the Materials Project", "solid CdSe from the Materials Project"]}, "opposite_growth": {"chemical_potentials_from_elements_at_0_K_eV": {"S": -1.57}, "in_equilibrium_with": ["the phases into which the crystal would decompose, in its place", "elemental Cd", "solid CdS from the Materials Project"], "adds_to_formation_energy_eV": 1.45}, "unpaired_electrons": {"+1": 1, "0": 0}, "capture_of_a_carrier": {"charge_before": 1, "captures": "electron", "zero_phonon_line_eV": 1.47, "relaxation_energy_eV": 0.35, "mean_phonon_energy_meV": 32, "huang_rhys_factor": 11.1, "classical_barrier_to_nonradiative_capture_eV": 0.88, "emission_peak_if_radiative_eV": 1.11, "emission_width_at_300_K_eV": 0.34}}, "structure": {"cell": {"a": 4.227, "c": 6.896}, "sites": [["Cd", "1a", 0, 0, 0], ["Cd", "1b", "1/3", "2/3", 0.4787], ["Se", "1a", 0, 0, 0.6162], ["S", "1b", "1/3", "2/3", 0.111]], "relaxed_in": "r²SCAN+rVV10", "starting_structure": "a calculated one from the Materials Project"}, "ground_state": {"method": "r²SCAN+rVV10", "program": "our DFT code", "energy_above_hull_meV_per_atom": 7, "magnetic_order": "none"}, "notes_on_the_results": {"notes": ["Aligned by the mean electrostatic potential, HSE06's valence-band top lies 0.30 eV below r²SCAN+rVV10's, and its conduction-band bottom 0.25 eV above r²SCAN+rVV10's, whose gap is 1.18 eV with the supercell's settings. Unless it is said below, a deep level stays put while those edges move, so its depth changes by that edge's shift.", "No negative state was found to be stable in the gap (though the crossing (0/−2) lies only 0.06 eV inside the conduction band).", "At a charge of 0, it has 1 S at 2.06 Å and 1 Cd at 2.51 Å, and one S atom has moved 1.1 Å away from it. At a charge of +1, with one unpaired electron and 64% of the atoms' spin on two S, it has 1 S at 2.00 Å, and one S atom has moved 1.1 Å away from it.", "At a charge of −2 it or the atoms near it can rearrange, but the best such structure that was found misses being stable by 0.11 eV where it comes nearest: it has 6 Cd at 2.67 to 2.72 Å and 3 S at 3.14 Å.", "These energies put the crystal 7 meV per atom above its competing phases of other formulas, which is within the functional's error, so it is taken as level with them, which narrows the chemical potentials' range or fixes them. From its element at 0 K, whatever else that would form, it costs 0.12 eV less.", "At a charge of +1 the defect can capture an electron from the conduction-band bottom, which frees 1.47 eV. The atoms then move, by 3.3 amu^½ Å in mass-weighted distance, and give 0.35 eV to phonons, so the emission peaks at 1.11 eV. Of that relaxation, 0.11 eV is the correction for the cell's size, mostly for the ions' polarisation beyond it. The motion and its forces are only those within the cell. By the forces that set off that motion, the phonons' mean energy is 32 meV, and so the Huang–Rhys factor is 11. That makes the band 0.25 eV wide at half its height in the cold, and 0.34 eV at 300 K. The two states' parabolas cross 0.88 eV up, which is the classical barrier to capture without light. Any error in HSE06's gap passes into these energies. Stiff modes rule the phonons' mean energy, so the Huang–Rhys factor is a lower bound. In our tests in GaN, this method's emission peaks were 0.15 to 0.9 eV too low.", "With the Fermi level at the valence-band top, the formation energy is 3.61 eV at a charge of −1. By these runs that charge is never stable, and in a larger cell the defect may not keep it.", "At a charge of +2, where it isn't stable, the last carriers may be the band's own, which only so small a cell holds near the defect. The level (+1/0) lies inside r²SCAN's own valence band, and would leave the gap if it moved with that edge to HSE06's. Each charge's spin was chosen at a k-point that splits degenerate levels, and in PBEsol unless another came close there, so a higher one may be the true one. Only its likeliest places were calculated, so a lower one may have been missed. Only the nearest neighbours are listed, so longer bonds may be left out."]}, "run_times": {"this_property": ["Our DFT code, r²SCAN single point, 2 runs (4 atoms): 7 s (144 k-points) and 11 s (450 k-points) on 4 vCPUs (AMD EPYC).", "Our DFT code, r²SCAN single point with band energies, 3 runs (4 atoms): from 7 s (144 k-points, bands at 3 k-points) to 11 s (240 k-points, bands at 4 k-points) on 4 vCPUs (AMD EPYC), summing to 28 s.", "Our DFT code, HSE06 single point (4 atoms, 196 k-points): 14 s on 16 vCPUs (AMD EPYC).", "Our DFT code, r²SCAN DFPT Γ-point phonons, permittivity and Born charges with their ground state (4 atoms, 243 k-points, further k-points of its own for the field's response): 39 s on 16 vCPUs (AMD EPYC).", "pydefect, finite-size charge corrections, 27 runs: 2 to 4 s each on 4 vCPUs, summing to 85 s.", "Its runs, timed or not, include those on the perfect crystal, and any on an element, but not those behind its hull of competing phases."]}}